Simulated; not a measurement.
{"formula": "Cu2WS4", "space_group": "I-42m", "property": "point defect", "of": {"defect": "N on S's site"}, "method": {"name": "HSE06 supercell at one k-point, with the atoms held where r²SCAN+rVV10 left them after a search in PBEsol, and corrected for its size", "program": "VASP 6.6.1, with our DFT code for the band gap and the permittivities, and pydefect 0.10.1 for the correction"}, "notes": ["Charges from +1 to −1 were calculated, in a supercell of 56 atoms whose images lie 10.8 Å apart. There, at one mean-value k-point, away from Γ, VASP relaxed nine defect structures with PBEsol, and then, with r²SCAN+rVV10, the best at each charge that the defect held. A relaxation stops, often at its first step in the second functional, once it is predicted to gain under 4 meV more in the first or 8 meV in the second, and that gain is counted. One that runs out of steps may have up to 50 meV left. The size correction (after Kumagai and Oba) uses a static permittivity of 5.0 to 7.5 by axis.", "Only the nearest neighbours are listed, so longer bonds may be left out.", "The remaining notes are on the crystal's structure and ground state.", "r²SCAN+rVV10 puts Cu's and Ag's filled d levels too high, so such a compound's gap is typically 0.6 to 1.1 eV too narrow, and can close."], "caution": "Some of these results are doubtful; see the notes after them.", "structure": {"cell": {"a": 5.393, "c": 10.119}, "sites": [["Cu", "4c", 0, 0.5, 0], ["W", "2a", 0, 0, 0], ["S", "8i", 0.239, 0.239, 0.1274]], "relaxed_in": "r²SCAN+rVV10", "starting_structure": "a measured one from the Crystallography Open Database"}, "values": {"host_band_gap_eV": 2.33, "stable_charges": [0, -1], "transition_levels": [{"charges": "0/-1", "above_valence_band_eV": 0.77, "below_conduction_band_eV": 1.56}]}, "ground_state": {"method": "r²SCAN+rVV10", "program": "our DFT code", "energy_above_hull_meV_per_atom": 39, "magnetic_order": "none"}, "repeats": [{"of": "the study of a defect in HSE06", "report": ["Our DFT code repeated one HSE06 run for each charge that counts, on the structure that was picked from VASP's runs, with its own PAW files. Counting from the valence-band top, it has (0/−1) at 0.76 eV (0.77 eV). VASP's values are in brackets. The gap, the step from the supercell's k-point to the true valence-band top and the permittivity weren't repeated. Our DFT code's orbitals weren't examined, so VASP's runs decide which states count.", "VASP finds no donor level, and the states that our DFT code repeated give none."], "run_times": {"this_calculation": ["Our DFT code, HSE06 single point, 4 runs (56 atoms, 1 k-point): from 54 s (charged cell) to 2.8 min (spin-polarised) on 16 vCPUs (AMD EPYC), summing to 7.1 min.", "pydefect, finite-size charge corrections, 2 runs: 2 s each on 4 vCPUs (AMD EPYC).", "Our DFT code, r²SCAN+rVV10 single point with band energies (7 atoms, 147 k-points, bands at 26 k-points): 9 s on 4 vCPUs (AMD EPYC).", "Together these used 1.9 vCPU-hours."]}}], "notes_on_the_results": {"notes": ["VASP then ran HSE06 on four of the defect's structures and on the perfect cell, with the atoms held. Those are the states that were stable in r²SCAN or might become so, and the hybrid hasn't tested any other charge. The valence-band top is the perfect cell's highest level, moved by r²SCAN's step from its k-point to the true top, and the gap of 2.3 eV is HSE06's by our DFT code. These values leave out spin–orbit coupling, which narrows the ground state's gap by 0.02 eV.", "As the Fermi level rises through the gap, the defect's charge goes from 0 to −1. (0/−1) lies 0.77 eV above the valence-band top and 1.56 eV below the conduction-band bottom. No positive state was found to be stable in the gap (though the crossing (+1/0) lies only 0.06 eV inside the valence band).", "Counting from the valence-band top, the study from r²SCAN+rVV10's energies, in the same gap, has (0/−1) at 0.98 eV.", "At a charge of −1, it has 1 W at 1.80 Å and 2 Cu at 2.02 Å, where S had 1 W at 2.23 Å and 2 Cu at 2.30 Å, and lies 0.6 Å off the site. At a charge of 0, with one unpaired electron and 56% of the atoms' spin on one Cu, one N and one S, it has 1 W at 1.82 Å and 2 Cu at 1.97 Å, where S had 1 W at 2.23 Å and 2 Cu at 2.30 Å, and lies 0.6 Å off the site.", "At a charge of −1, HSE06 leaves a force of 1.2 eV/Å, net of any in the perfect cell, on an atom, so that state might gain up to some tenths of an eV by relaxing."], "on_the_method": {"known_error": "Only two deep acceptors' levels were checked, which were 0.06 and 0.13 eV deeper than measured."}}, "run_times": {"this_property": ["Our DFT code, r²SCAN single point, 2 runs (7 atoms): 7 s (75 k-points) and 10 s (245 k-points) on 4 vCPUs (AMD EPYC).", "Our DFT code, r²SCAN single point with band energies, 3 runs (7 atoms, 75 k-points): from 9 s (bands at 12 k-points) to 14 s (bands at 63 k-points) on 4 vCPUs (AMD EPYC), summing to 34 s.", "Our DFT code, HSE06 single point with band energies (7 atoms, 75 k-points, bands at 5 k-points): 45 s on 16 vCPUs (AMD EPYC).", "Our DFT code, r²SCAN single point with band energies (7 atoms, 147 k-points, bands at 4 k-points): 9 s on 4 vCPUs (AMD EPYC).", "Our DFT code, r²SCAN DFPT Γ-point phonons, permittivity and Born charges with their ground state (7 atoms, 5×5×5 k-mesh, further k-points of its own for the field's response): 22 s on 16 vCPUs (AMD EPYC).", "pydefect, finite-size charge corrections, 16 runs: 2 to 3 s each on 4 vCPUs (AMD EPYC), summing to 34 s.", "Its runs, timed or not, include those on the perfect crystal, and the semilocal search for the defect's structures."]}}